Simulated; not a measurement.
{"formula": "Rb4Y3ScS8", "space_group": "R-3m", "property": "orbital make-up of the electronic states", "method": {"name": "r²SCAN+rVV10, with Löwdin's projections of the states", "program": "our DFT code", "known_error": "In our tests on 61 crystals, our DFT code and VASP agreed within 0.05 eV on a centre and 1 point on a share nine times in ten, but another choice of orbitals often changes a share by 10 to 60% of itself, and typically moves a centre by 0.1 eV, or by 0.3 for an early metal's d and 0.7 for a metal's p."}, "notes": ["Our DFT code projects the states on free atoms' orbitals, made orthogonal by Löwdin's method, and our own script averages over energy, so counts and shares are approximate.", "A shell's centre is the mean energy of the middle 80% of its filled states, over all its element's atoms, and its marks are the means around their 10% and 90% points. Its count includes its share of the bonds, so a formally empty shell has one too.", "Energies are from the valence-band top, and states are counted down to −17 eV. A shell may have gaps between its marks, so its centre is a mean and needn't be a level. Weight in a distant band can pull a mark far out, and the centre too.", "The shares of the highest filled and the lowest empty state are means over any states that are degenerate with them. Those within 0.3 eV can differ, since a flatter band nearby can outweigh that state.", "The rest of the states lies in shells that aren't named, such as most elements' outer s, or in no orbital, as between the atoms. Most metals' empty p shells aren't projected on, so their neighbours' counts and shares take in part of that weight.", "The d shells of Y and Sc are wide enough to take in part of the neighbours' states, so their weight in the filled states can be too high.", "These states are calculated without spin–orbit coupling, which would split Rb 4p.", "The remaining notes are on the crystal's structure and ground state.", "The gap in r²SCAN+rVV10 is typically 20 to 30% too narrow, by our tests."], "values": {"filled_shells": {"Rb 4p": {"electrons_per_atom": 6.0, "centre_eV": -10.24, "lower_mark_eV": -11.0, "upper_mark_eV": -9.9}, "Y 4d": {"electrons_per_atom": 1.7, "centre_eV": null, "lower_mark_eV": null, "upper_mark_eV": -1.1}, "Sc 3d": {"electrons_per_atom": 1.5, "centre_eV": null, "lower_mark_eV": null, "upper_mark_eV": -1.1}, "S 3p": {"electrons_per_atom": 5.0, "centre_eV": -1.49, "lower_mark_eV": -2.6, "upper_mark_eV": -0.5}}, "shares_within_0.3_eV_of_the_valence_band_top_percent": {"S 3p": 95, "Y 4d": 2, "Sc 3d": 1, "the rest": 2}, "shares_within_0.3_eV_of_the_conduction_band_bottom_percent": {"Y 4d": 39, "Sc 3d": 36, "S 3p": 7, "the rest": 18}, "shares_of_the_highest_filled_state_percent": {"S 3p": 99, "the rest": 1}, "shares_of_the_lowest_empty_state_percent": {"Y 4d": 40, "Sc 3d": 35, "S 3p": 6, "the rest": 19}}, "structure": {"cell": {"a": 7.988, "c": 22.795}, "sites": [["Rb", "3a", 0, 0, 0], ["Rb", "9e", 0.5, 0, 0], ["Y", "9d", 0.5, 0, 0.5], ["Sc", "3b", 0, 0, 0.5], ["S", "6c", 0, 0, 0.2318], ["S", "18h", 0.1611, 0.8389, 0.5634]], "relaxed_in": "r²SCAN+rVV10", "starting_structure": "a calculated one from the Alexandria database"}, "ground_state": {"method": "r²SCAN+rVV10", "program": "our DFT code", "energy_above_hull_meV_per_atom": 9, "magnetic_order": "none"}, "notes_on_the_results": {"notes": ["Part of Y 4d lies far down, among the s bands, which pull its lower mark down to −11.2 eV, and can pull its centre too, which comes out at −2.90 eV, so neither is given as a value.", "Part of Sc 3d lies far down, among the s bands, which pull its lower mark down to −7.8 eV, and can pull its centre too, which comes out at −1.97 eV, so neither is given as a value.", "The highest energy at which Rb 4p holds most of the states is −9.61 eV, and the next band begins 6.30 eV above that."]}, "run_times": {"this_property": ["Our DFT code, r²SCAN+rVV10 single point with density of states (16 atoms, 4×4×4 k-mesh, 9×9×9 k-mesh for the density of states): 40 s on 16 vCPUs (Intel Xeon)."]}}